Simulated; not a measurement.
{"formula": "La2YbSnO6", "space_group": "R-3", "property": "a calculation that gave no result", "of": {"calculation": "an absorption spectrum with spin–orbit coupling", "settings": {"gap": "HSE06", "wavelength": 589, "thickness": 500}}, "method": {"name": "an absorption spectrum with spin–orbit coupling, for the crystal as relaxed in r²SCAN", "program": "dft"}, "notes": ["The remaining notes are on the crystal's structure and ground state.", "r²SCAN binds trivalent Yb too weakly, by about 0.6 eV for each Yb atom beyond its usual error, and divalent YbCl₂ by 0.4, in our tests against measurement. It also puts Yb's filled 4f levels too high, which narrows the gap of a compound of divalent Yb or closes it.", "The ground state's two gaps alone don't show whether spin–orbit coupling has inverted the bands.", "With spin–orbit coupling a gap in r²SCAN is usually too narrow, unless the bands are inverted, so it needn't be nearer the real one than the gap without."], "caution": "The crystal's structure or ground state is in some doubt; see the notes after the results.", "structure": {"cell": {"a": 5.966, "c": 14.16}, "sites": [["La", "6c", 0, 0, 0.2623], ["Yb", "3a", 0, 0, 0], ["Sn", "3b", 0, 0, 0.5], ["O", "18f", 0.0302, 0.4113, 0.2519]], "relaxed_in": "r²SCAN", "starting_structure": "a calculated one from the Alexandria database"}, "ground_state": {"method": "r²SCAN", "program": "dft", "energy_above_hull_meV_per_atom": 109, "magnetic_order": "none"}, "notes_on_the_results": {"notes": ["It stopped with an error.", "The remaining notes are on the crystal's structure and ground state.", "In r²SCAN, a gap as narrow as this crystal's is often half the real one, or less."]}, "run_times": {"this_calculation": ["r²SCAN single point (10 atoms, 4×4×4 k-mesh): 6 s on 4 vCPUs (Intel Xeon).", "r²SCAN+SOC single point with band energies (10 atoms, 5×5×5 k-mesh, with a search for the band edges over many further k-points): 18 s on 16 vCPUs (Intel Xeon).", "r²SCAN+SOC ground state and band symmetries (10 atoms, 6×6×6 k-mesh): 1.8 min on 16 vCPUs (Intel Xeon).", "r²SCAN single point with independent-particle optics (10 atoms, 6×6×6 k-mesh, 18×18×18 k-mesh for the optics, 109 bands): 75 s on 16 vCPUs (Intel Xeon).", "r²SCAN+SOC single point with independent-particle optics, stopped by an error, 3 runs (10 atoms, 6×6×6 k-mesh, 18×18×18 k-mesh for the optics, 122 empty bands): 15 to 17 min each on 32 vCPUs (Intel Xeon), summing to 50 min.", "Together these used 27 vCPU-hours."]}}